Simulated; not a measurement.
{"film": "amorphous In–Sn–Zn oxide (In:Sn:Zn = 4:1:1)", "defect": "one added H", "series": "Added H atoms in amorphous In–Sn–Zn oxide (In:Sn:Zn = 4:1:1), from site to site", "method": "Plane-wave PAW DFT in our DFT code, at the one k-point (¼, ¼, ¼) and at the film's own fixed lattice. r²SCAN found the structures, with the middle of a smooth cutoff at 330 eV in the searches and then at 540 eV. HSE06, DD-PBE0 and HISS are single points at those structures, at 510 eV. DD-PBE0 has 1/ε∞ = 0.248 of exact exchange, by the film's calculated ε∞, and HISS is a double range-separated hybrid. An even number of electrons was relaxed without spin, and then tested for a lower magnetic state in r²SCAN, but in the hybrids only at saddles with a narrow gap. \"HSE06, relaxed\" is no single point, but has each structure converged again in HSE06. At each charge DFT relaxed starting structures about the site, and for a full shell that stayed there a learned potential proposed more. The lowest form at the site was taken, which needn't be the lowest in the cell. Where hops were searched, it then settled, step by step, into any lower minimum that it reaches with its electrons kept, either over less than 0.2 eV or, if that minimum is no hop away, by a way no higher than its lowest hop. Values are for the settled form unless they say otherwise. H was searched throughout one sphere, of radius 3.5 Å about an O, so its forms lie at different places. At +1 it's a hydroxyl. At −1 it was searched as H⁻ on metal, and separately as a hydroxyl beside two electrons that metals trap within 4.2 Å of the H, and a level takes the lower of those in each method unless it says otherwise. That second search mostly began by drawing two metals together as the O between them made way, or by making room for a lone pair on any Sn, Sb or Ge. It had no learned potential, hops or settling, so how fast its form arises is unknown, and charge 0 wasn't started from it. A formation energy has the Fermi level at the conduction edge, counts O from ½O₂ and H from ½H₂ at rest, and has Kumagai and Oba's correction for a charge's images. A level (q/q′) is the Fermi level at which those charges tie. Levels are counted from the same method's conduction edge in the perfect cell, with its atoms at rest, so a negative one is in the gap and a positive one in the band. That edge is at Γ, from a 2×2×2 mesh. Electrons that spread over more than a quarter of the atoms are the band's, and give no value. Atoms' shares and charges, lengths and harmonic wavenumbers are r²SCAN's. A free energy adds the ideal gas and three modes for each atom that comes or goes, and no other change in the film's vibrations or edges. To see whether the glass itself had relaxed, each full shell's form was undone, with any missing O put back in the best of up to 25 holes. A form one hop away wasn't, and may include such a gain. It's the end of one of the lowest few hops, and others may end lower. A metal counts as bonded to O and to H within 2.65 and 2.45 Å for In, 2.6 and 2.35 Å for Sn and 2.5 and 2.25 Å for Zn. A bond to O is broken or made if it passes that by 0.15 Å on both sides. Coordinates are in Å from the O, the vacant site, the H or the middle of two H.", "film's_making": "The film is modelled by 6 cubic and periodic cells of 150 atoms, with no surface and no hydrogen of their own. They're fully oxidised (In at +3, Sn at +4, Zn at +2), so no cation dopes them, and they have no carriers. A learned potential cooled each from a melt, at 30 K/ps from 1,900 to 700 K, at no pressure. Its cations began mixed at random, and cells so small can't show whether they would separate. r²SCAN relaxed the cells to zero pressure, though a cube keeps a shear stress, mostly of 1 to 2 GPa, and aged them: it put a vacancy (neutral, and +2) or a proton at each O, or a hydride beside each metal atom, relaxed, undid that and relaxed again, and kept forms that were over 0.04 eV lower with no O–O or metal–metal bond. A wider search can still find lower ones. A sputtered or ALD film isn't made so, and its structure may differ.", "known_errors": "A random sample of defects was repeated, across some tens of amorphous oxides of In or Sn with various other cations. At the same structures, 34 r²SCAN levels differed in VASP by 0.03 eV, and 70 formation energies by 0.05 (root mean squares; 2 and 4% of the gap). From each method's conduction edge, 136 levels lay on average 0.53 eV higher in r²SCAN than in the RPA with G₀W₀'s edge, and 0.38 higher in HSE06 (20 and 14% of G₀W₀'s gap). DD-PBE0's and HISS's differed from the RPA's by 2 and 4% of it (root mean squares), though their gaps are 19 and 23% wider. None of those was a one-electron level, or that of a hydroxyl's own search. At 16 sites in ten oxides with other cations than In, Ga and Zn, about 50% more starts were added to r²SCAN's search for a hydroxyl at −1. Fourteen kept their energy within 0.05 eV. One came out 0.09 eV higher, and one 0.74 lower, which lowers its level by about a third of r²SCAN's gap. The following tests are of the same methods in amorphous In–Ga–Zn oxides. At 34 sites r²SCAN's search was repeated with twice the effort and another seed. Of their 60 forms, 49 kept their energy within 0.05 eV. Seven came out lower, by up to 0.4 eV (about 30% of r²SCAN's gap), and four higher, by up to 0.75. Forms in five compositions were relaxed again in cells eight times as large, in r²SCAN at the lower cutoff and with no new search. Some bare vacancies then gave their electrons to the band, and fell by 0.4 to 1.5 eV (30% of r²SCAN's gap or more), so the small cell can hold forms that a film wouldn't. They were all three neutral ones whose filled level lay within 0.3 eV of the conduction edge, three of 13 from there to 0.7, and seven of nine at +1 within 0.6, but none of 13 deeper forms. With electrons kept at the defect, 39 levels moved by 0.05 eV (root mean square; 4% of that gap), and 81 formation energies by 0.06, but 20 others, in which more than five atoms move over 0.5 Å, by 0.18 (15%). Those tests were made before the hydroxyl was searched at −1. With about twice the starts its energy stayed within 0.05 eV at 17 of 24 sites, fell at six, by up to 0.3 eV (about 25% of r²SCAN's gap), and rose at one, by 0.4. A site then also starts from the whole cell's other minima, which lowered about one in eight, by a median of 0.3 eV and up to 1.2. Others may be missed by as much. In cells eight times as large, 20 forms with two electrons trapped beside one H were relaxed again too. Five of the nine whose filled level lay over r²SCAN's conduction edge or within 0.3 eV of it gave them to the band, but none of 11 deeper ones. With their electrons kept, their levels moved by 0.05 eV (root mean square; 3% of r²SCAN's gap). With the hydroxyl, 13 r²SCAN levels differed in VASP by 0.02 eV (2% of the gap), and 11 lay on average 0.57 eV over the RPA's, HSE06's 0.36 over, DD-PBE0's 0.04 under and HISS's 0.06 over (19, 12, 1 and 2% of G₀W₀'s gap). The correction for images puts its whole charge at the H, which by a model of two point charges lowers its level by about 0.02 eV.", "lab_check": "Nothing that this method gives for defects in this film has been checked against measurements. Against six measured amorphous oxides with Sn or Mg, HSE06's gaps were on average 31% too narrow, and HISS's and DD-PBE0's 12 and 15% off (root mean squares). What follows is of the same method in oxides of In, Ga and Zn alone. We found no measured thermodynamic level or formation energy of this defect in an amorphous film, so those and their trends with composition are unchecked. r²SCAN and HSE06 make H a shallow donor in crystalline ZnO, In₂O₃ and β-Ga₂O₃, as H or muonium is observed to be, while DD-PBE0 and HISS put its (+1/−1) level 0.3 eV under β-Ga₂O₃'s conduction edge. In dense amorphous InGaZnO₄ each method makes the lowest H⁺ stabler than the lowest H⁻ up to the conduction edge, in all eight cells, and in HSE06 no neutral atom was stable at any of 58 sites, as measured carriers and muons imply. A hydroxyl beside two trapped electrons, which was searched after that check, is stabler than the cell's lowest H⁺ at the edge in one of them in DD-PBE0 and HISS, and in none in r²SCAN or HSE06. With no bar set, H⁻'s filled level there (at the 50 or so sites where it stood out from the valence band) was on average 27% shallower in HSE06 than a measured state that grows with H but may be OH's, and 3 to 6% deeper in HISS and DD-PBE0. Five of hydrogen's harmonic wavenumbers in crystalline ZnO and In₂O₃ were 5.3% from measured ones in r²SCAN (root mean square, with the stretches' anharmonicity taken out), which just misses our bar of 5%. HSE06's gap of amorphous InGaZnO₄ is 21% under measured ones, and DD-PBE0's and HISS's are 8 to 9% over.", "cell": {"atoms": "In40 Sn10 Zn10 O90", "side_Å": 12.62, "film's_density_g/cm³": 6.72}, "site": "cell 5, site 105, an O that was chosen at random, apart from its cell's others", "cell's_gap_eV": {"r²SCAN": 1.11, "HSE06": 2.09, "DD-PBE0": 2.77, "HISS": 3.01, "HSE06, relaxed": 2.17}, "calculated_static_permittivity_in_the_correction": 15.4, "charges": [{"charge": "+1", "starting_structures": "57, of which 9 went to another place or bonding", "hydrogen_is": "a hydroxyl", "hydrogen": [{"nearest_O_Å": 0.986, "next_O_Å": 1.72, "between_those_O_Å": 2.69, "nearest_O's_metals": "In at 2.10 Å (5 O), In at 2.14 Å (5 O)", "Bader_charge_e": 0.61}], "from_the_chosen_site_Å": 2.92, "film's_change": {"furthest_move": "Zn by 0.69 Å", "move_over_0.5_Å": "1 Zn and 1 O", "bonds_broken": "2 Zn–O", "bonds_made": "1 Zn–O"}, "atoms_within_3.5_Å_xyz": "H 0.00 0.00 0.00; O -0.93 -0.30 -0.11; O 1.55 0.56 0.49; In -2.05 1.14 0.95; Zn 1.29 -0.61 2.11; In -0.95 -2.42 -0.33; O 1.44 -2.26 -0.37; In 2.51 -0.52 -1.08; O -0.40 2.31 1.69; Sn 1.32 2.57 0.58; O 0.75 2.70 -1.33; O -0.08 -1.82 2.78", "H's_wavenumbers_cm⁻¹": [3268, 1186, 808], "formation_energy_eV": {"r²SCAN": -1.09, "HSE06": -0.96, "DD-PBE0": -0.66, "HISS": -0.6, "HSE06, relaxed": -0.93}, "of_which_the_images'_correction_in_r²SCAN_eV": 0.09, "a_lower_form_one_hop_away": {"hop": "the proton moves to another O", "barrier_in_r²SCAN_eV": 0.79, "formation_energy_eV": {"r²SCAN": -1.49, "HSE06": -1.34, "DD-PBE0": -1.04, "HISS": -0.94, "HSE06, relaxed": -1.3}}, "to_add_for_a_free_energy_eV": {"for its H, against 0.05 bar of H₂": {"100 °C": 0.44}}}, {"charge": "0", "searched_without": "any start from the hydroxyl beside trapped electrons, which with one electron may be a form too, and the lowest", "starting_structures": "2, of which 2 gave electrons to the conduction band", "no_form": "r²SCAN found none here, and the hybrids weren't tried."}, {"charge": "−1", "searched_as": "H⁻ on metal", "starting_structures": "45, of which 4 went to another place or bonding and 15 gave electrons to the conduction band", "hydrogen_is": "H on metal", "hydrogen": [{"nearest_O_Å": 2.451, "its_metals": "In at 1.84 Å (4 O), In at 2.03 Å (5 O)", "Bader_charge_e": -0.44}], "from_the_chosen_site_Å": 2.5, "film's_change": {"furthest_move": "O by 0.44 Å"}, "atoms_within_3.5_Å_xyz": "H 0.00 0.00 0.00; In 0.43 1.17 -1.36; In -0.68 -0.01 1.91; O 0.52 -1.68 1.71; O -1.71 1.35 -1.47; O 2.06 1.82 -0.20; O -1.35 1.96 1.48; O 1.17 -0.49 -2.64; O 0.88 1.25 2.78; O -2.78 -0.54 1.48; In -3.01 1.50 0.33; Sn 2.61 1.56 1.72", "H's_wavenumbers_cm⁻¹": [1532, 738, 621], "highest_filled_Kohn–Sham_level_with_over_8%_on_H,_where_near_or_over_the_valence_edge_eV": {"r²SCAN": -0.76, "HSE06": -1.59, "DD-PBE0": -2.25, "HISS": -2.39, "HSE06, relaxed": -1.69}, "formation_energy_eV": {"r²SCAN": 1.43, "HSE06": 1.34, "DD-PBE0": 1.04, "HISS": 0.96, "HSE06, relaxed": 1.27}, "of_which_the_images'_correction_in_r²SCAN_eV": 0.08, "a_lower_form_one_hop_away": {"hop": "from H on metal to a hydroxyl", "barrier_in_r²SCAN_eV": 0.52, "formation_energy_eV": {"r²SCAN": 1.15, "HSE06": 1.0, "DD-PBE0": 0.72, "HISS": 0.83, "HSE06, relaxed": 0.96}}, "to_add_for_a_free_energy_eV": {"for its H, against 0.05 bar of H₂": {"100 °C": 0.29, "250 °C": 0.41}}}, {"charge": "−1", "searched_as": "a hydroxyl beside two trapped electrons", "starting_structures": "118, of which 77 gave electrons to the conduction band, 9 went to another place or bonding and 4 trapped their charge elsewhere in the film. The structure given was relaxed from a minimum of another search in this cell", "hydrogen_is": "a hydroxyl", "hydrogen": [{"nearest_O_Å": 0.968, "next_O_Å": 2.56, "between_those_O_Å": 3.04, "nearest_O's_metals": "In at 2.22 Å (5 O), In at 2.42 Å (6 O)", "Bader_charge_e": 0.55}], "trapped_electrons": {"of_the_highest_filled_level": "Sn with 3 O has 31% (and gains 1.08 e)"}, "from_the_chosen_site_Å": 3.39, "film's_change": {"furthest_move": "Sn by 1.71 Å", "move_over_0.5_Å": "1 Sn, 4 O and 1 In", "bonds_broken": "1 In–O and 4 Sn–O", "bonds_made": "2 In–O, 2 Sn–O and 1 Zn–O"}, "atoms_within_3.5_Å_xyz": "H 0.00 0.00 0.00; O 0.13 0.85 0.45; In 1.77 1.62 -0.82; O 1.80 -0.34 -1.79; In 0.18 0.16 2.77; Sn -1.96 0.32 -2.03; O 1.37 -1.47 2.37; O -1.92 -0.46 2.44; In -2.22 1.63 1.61; Zn -2.23 -2.12 1.43", "H's_wavenumbers_cm⁻¹": [3710, 893, 545], "trapped_electrons'_Kohn–Sham_level_eV": {"r²SCAN": -0.54, "HSE06": -1.15, "DD-PBE0": -1.8, "HISS": -1.75, "HSE06, relaxed": -1.18}, "formation_energy_eV": {"r²SCAN": 0.46, "HSE06": 0.45, "DD-PBE0": 0.14, "HISS": 0.29, "HSE06, relaxed": 0.41}, "of_which_the_images'_correction_in_r²SCAN_eV": 0.06, "relaxed_at_+1,_in_r²SCAN_at_the_lower_cutoff": {"over_the_form_given_at_+1_eV": 0.61, "film's_furthest_atom_from_its_first_place_Å": 1.99}}], "level_(+1/−1)_from_the_conduction_edge_eV": {"r²SCAN": 0.78, "HSE06": 0.7, "DD-PBE0": 0.4, "HISS": 0.45, "HSE06, relaxed": 0.67}, "that_level_with_each_form_at_−1_eV": {"searched as H⁻ on metal": {"r²SCAN": 1.26, "HSE06": 1.15, "DD-PBE0": 0.85, "HISS": 0.78, "HSE06, relaxed": 1.1}, "searched as a hydroxyl beside two trapped electrons": {"r²SCAN": 0.78, "HSE06": 0.7, "DD-PBE0": 0.4, "HISS": 0.45, "HSE06, relaxed": 0.67}}, "that_level_with_the_lower_forms_one_hop_away_eV": {"r²SCAN": 0.98, "HSE06": 0.89, "DD-PBE0": 0.59, "HISS": 0.62, "HSE06, relaxed": 0.86}, "stable_charge_at_the_conduction_edge,_before_any_hop": {"r²SCAN": "+1", "HSE06": "+1", "DD-PBE0": "+1", "HISS": "+1", "HSE06, relaxed": "+1"}, "those_methods_agree_on_it": true, "notes": ["In the second form at −1, the film doesn't go back once the defect is undone, but in r²SCAN stays 0.46 eV over where it began."], "note_on_the_runs": "A run of rough relaxations has up to four, with the time of all and the steps of the longest.", "run_times": ["rough r²SCAN relaxations of a search, in our DFT code, 65 runs (150 to 151 atoms): 55 to 1,813 s each on 4 vCPUs (AMD EPYC, AMD EPYC 9755, Intel Xeon).", "relaxations with a learned potential, and not DFT, 2 runs (151 atoms): 7 s each on one shared H100.", "r²SCAN relaxation and single point, in our DFT code, 5 runs (150 to 151 atoms): 160 to 428 s each on 8 vCPUs (AMD EPYC, Intel Xeon).", "single points in HSE06, DD-PBE0, HISS, with the search for lower states, in our DFT code, 4 runs (150 to 151 atoms): 35 to 54 s each on one H100.", "HSE06 relaxation and single point, in our DFT code, 4 runs (150 to 151 atoms): 20 to 29 s each on one H100.", "r²SCAN force constants by finite differences, in our DFT code, 3 runs (151 atoms): 181 to 286 s each on 8 vCPUs (AMD EPYC, AMD EPYC 9755).", "the molecule H₂ in each method, in our DFT code (2 atoms): 56 s on one H200.", "single points in r²SCAN, HSE06, DD-PBE0, HISS, with the search for lower states, in our DFT code (150 atoms): 2,182 s on 32 vCPUs (AMD EPYC).", "single points in HSE06, with the search for lower states, in our DFT code (150 atoms): 34 s on one H100."]}